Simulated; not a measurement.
{"formula": "CaLaInAl", "space_group": "F-43m", "property": "Bader charges", "method": {"name": "r²SCAN, with Bader's analysis of the density", "program": "our DFT code", "known_error": "In our tests on over 100 crystals, our DFT code's and VASP's mean charges of an element differed by 0.01 e in the median, and by about 0.3 e at most, in perchlorates, where our DFT code's match a calculation with all the electrons."}, "notes": ["A Bader charge is not an oxidation state: in a salt it's usually smaller, and in an alloy it also counts how the atoms share the space.", "Our own script averages the atoms' charges, and gives any maximum of the density on a bond between two like atoms of a non-metal or metalloid to those atoms.", "Electrons between the atoms, as in an electride, count as an atom's unless the density has a maximum there."], "structure": {"cell": {"a": 7.681}, "sites": [["Ca", "4a", 0, 0, 0], ["La", "4b", 0.5, 0.5, 0.5], ["In", "4c", 0.25, 0.25, 0.25], ["Al", "4d", 0.75, 0.75, 0.75]], "relaxed_in": "r²SCAN", "starting_structure": "a calculated one from the Alexandria database"}, "values": {"mean_charges_e": {"Ca": 1.31, "La": 1.16, "In": -1.26, "Al": -1.21}, "mean_basin_volumes_Å3": {"Ca": 15.3, "La": 26.3, "In": 37.0, "Al": 34.7}}, "ground_state": {"method": "r²SCAN", "program": "our DFT code", "energy_above_hull_meV_per_atom": 114, "magnetic_order": "none"}, "run_times": {"this_property": ["Our DFT code, r²SCAN single point with Bader charges (4 atoms, 12×12×12 k-mesh): 9 s on 4 vCPUs (AMD EPYC)."]}}